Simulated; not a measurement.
{"fragment": "SiHF3", "formula": "SiHF3", "face": "Rh(100)", "about": "Part of a network of reactions for the thermal atomic layer deposition of Rh on itself. The slab was cut from the crystal at rev-vdW-DF2's lattice (a = 3.811 Å), and is 7.6 Å thick, with its lowest 60% of atoms held. In rev-vdW-DF2 its surface energy is 14% above that of the lowest face that was tried, (111). In rev-vdW-DF2's tests of this slab with Cl, CO and an adatom, a finer k-mesh than the energies' moved an energy of adsorption by up to 0.01 eV (0.6%), a wider cell (where the site was the same) by 0.007 eV (0.4%), and more held layers by 0.02 eV (1.1%), where the percentages are of those energies' mean size.", "method": "Plane-wave PAW DFT. rev-vdW-DF2 made the structures and vibrations, from starts that learned potentials proposed, and r²SCAN+rVV10, optB88-vdW and RPBE are single points on those structures. optB88-vdW is close kin to rev-vdW-DF2, so their agreement shows little, and RPBE has no dispersion, so it binds large fragments too weakly. A star marks what is adsorbed. Each fragment is alone in its cell on a clean face, where a film that grows is crowded and rough. Energies are electronic, with no zero-point energy unless they say so. The slab is Rh80, with its lowest 48 atoms held, in a cell of 1.16 nm² by 25 Å, with a dipole correction. Its k-mesh is 2×2 shifted for structures and 3×3 for energies, which are extrapolated from a Gaussian smearing of 0.2 eV. Each energy had a search for lower electronic states. rev-vdW-DF2's also tested for a magnet, and the other methods have spin only where it found one. Free molecules and solids were relaxed in rev-vdW-DF2 too, in cells and meshes of their own, and each method has one cutoff for them and the slab. Atoms count as bonded within 1.22 times the sum of their covalent radii plus 0.1 Å, and hollows of different stacking aren't told apart. Wavenumbers are with the slab held still, so by the reduced mass the stretch of a bond to one of its atoms is too low, by up to about half where that atom is much the lighter.", "search": "The learned potential PET-MAD relaxed 112 starts, which were made by bringing the free molecule down onto the face, so a form that lies behind a barrier isn't among them. It then tried 64 changes to the lowest. Another learned potential relaxed 144 more starts. DFT relaxed 5 of the proposed structures.", "known_errors": ["Against 9 binding energies of H, O and small molecules on Ru, Rh and Ir, derived from measurements, the mean absolute error was 0.33 eV (29% of the mean size) in rev-vdW-DF2, 0.49 (43%) in r²SCAN+rVV10, 0.33 (29%) in optB88-vdW and 0.29 (25%) in RPBE. In rev-vdW-DF2, all of them were too strong. RPBE's error is mostly that of NH₃ and two alkanes, which it binds too weakly or not at all. In rev-vdW-DF2, 7 differences between them of over 0.2 eV (0.61 on average) were 25% off, and 100% had the right sign. So rev-vdW-DF2 missed our pass mark (0.2 eV and 25%, with differences under 50% off and 85% right in sign). Trends between faces are barely tested. No measured case had a halogen, a precursor or a large ligand, or was on Mo or a compound.", "A random 75 early fragments were searched again, about three times as hard and from another seed. In rev-vdW-DF2 that found a state over 0.1 eV lower (3% of a mean formation energy) in 6 of them, by at most 0.8 eV. The larger ones among them had had about 50 to 65 starts on PET-MAD, where later ones have 112."], "first_starts_that_became_something_else_on_PET-MAD": {"SiF3* + H*": 85}, "adsorption_energy_eV": {"reaction": "SiHF3(g) → SiHF3*", "rev-vdW-DF2": -0.21, "r²SCAN+rVV10": -0.34, "optB88-vdW": -0.3, "RPBE": 0.13, "range": "0.47 eV, 192% of their mean size (0.13 eV without RPBE)", "signs": "differ, but only by RPBE's"}, "formation_energy_eV": {"reaction": "3 HF(g) + SiH4(g) → SiHF3* + 3 H2(g)", "rev-vdW-DF2": -4.12, "r²SCAN+rVV10": -4.49, "optB88-vdW": -4.37, "RPBE": -3.39, "range": "1.10 eV, 27% of their mean size (0.37 eV without RPBE)", "signs": "agree"}, "desorption": {"about": "Whole, by detailed balance with an ideal gas, assuming that every collision sticks with no barrier, on 15 sites a nm². It may react sooner. The adsorbate's atoms vibrate harmonically on a rigid slab, with imaginary modes and those under 50 cm⁻¹ raised to that, which understates the entropy of what is loosely bound.", "°C": [200, 300, 400], "rev-vdW-DF2_zero_point_change_on_adsorbing_eV": 0.01, "free_energy_of_adsorption_at_10_Pa_eV": {"rev-vdW-DF2": [0.88, 1.1, 1.31], "r²SCAN+rVV10": [0.76, 0.97, 1.18], "optB88-vdW": [0.8, 1.01, 1.22]}, "log10_rate_constant_per_s": {"rev-vdW-DF2": [13.4, 13.5, 13.6], "r²SCAN+rVV10": [12.0, 12.4, 12.7], "optB88-vdW": [12.4, 12.8, 13.0], "range": [1.4, 1.1, 0.9]}, "unbound_at_this_structure_or_too_weakly_bound_for_a_rate_in": ["RPBE"]}, "in_rev-vdW-DF2": {"bonded": "no bond to the slab", "bonds_to_the_slab_Å": "none, and the nearest contact is 3.18 Å", "own_bonds_Å": {"F1–Si2": 1.59, "Si2–H3": 1.47, "Si2–F4": 1.59, "Si2–F5": 1.59}, "bader_charge_e": -0.05, "bader_charges_e": {"F1": -0.86, "Si2": 3.15, "H3": -0.64, "F4": -0.86, "F5": -0.86}, "work_function_eV": {"clean": 5.37, "with_it": 4.86}, "largest_move_of_a_slab_atom_Å": 0.0, "wavenumbers_cm-1": "9 15 19 39 45 47 281 282 387 805 806 808 937 940 2292", "structure_Å": "F1 0.00 0.00 3.18; Si2 0.89 1.17 3.77; H3 0.85 1.16 5.23; F4 2.38 0.98 3.26; F5 0.34 2.55 3.21"}, "doubts": ["Some of these results are doubtful; see the notes after them."], "notes_on_the_results": {"doubts": ["In DFT 2 of its 5 starts didn't stay whole, and the lowest of those became SiF3* + H*, so this minimum may be a high and short-lived one, whose energy is no guide to how strongly the face binds it."]}, "run_times": ["a search for a fragment's poses with the learned potential PET-MAD (85 atoms): 728 s on 16 vCPUs (Intel Xeon).", "relaxations with a learned potential, and not DFT (85 atoms): 30 s on one shared H100.", "rev-vdW-DF2 relaxation of a slab, 6 runs (80 to 85 atoms): 67 to 306 s each on 16 vCPUs (AMD EPYC, Intel Xeon).", "rev-vdW-DF2 single point on a slab, with a search for lower electronic states, 3 runs (80 to 85 atoms): 36 to 509 s each on 16 vCPUs (AMD EPYC).", "r²SCAN+rVV10 single point on a slab, with a search for lower electronic states, 2 runs (80 to 85 atoms): 157 to 275 s each on 16 vCPUs (AMD EPYC, Intel Xeon).", "optB88-vdW single point on a slab, with a search for lower electronic states, 2 runs (80 to 85 atoms): 53 to 129 s each on 16 vCPUs (AMD EPYC, Intel Xeon).", "RPBE single point on a slab, with a search for lower electronic states, 2 runs (80 to 85 atoms): 57 to 153 s each on 16 vCPUs (AMD EPYC, Intel Xeon).", "rev-vdW-DF2 force constants of an adsorbate by finite differences in the DFT code (85 atoms): 554 s on 16 vCPUs (AMD EPYC)."]}